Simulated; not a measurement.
{"material": "amorphous C₈₀Si₂₀ at 3.013 g/cm³", "family": "covalent amorphous films", "design": {"base": "C", "second": "Si", "second_percent": 20, "third": null, "third_percent": 0, "fourth": null, "fourth_percent": 0, "packing": 102}, "nominal_atomic_percent": {"C": 80.0, "Si": 20.0}, "method": "Learned potentials (NEPs) cooled 6 melts of about 100 atoms (starting temperature 4400 to 5100 K) at 10 to 170 K/ps, at the design's density. Of several coolings of each, the amorphous one of lowest energy was annealed by the learned potential PET-MAD. The amorphous ones were 6 from NEP89. r²SCAN+rVV10 then relaxed each glass's atoms at 0 K. Springs hindered gas molecules from forming while it was hot, and where there is Si they also hinder any O from bonding to C or H. The density is an input. So fast a quench leaves far more dangling bonds than a real film has, and the composition may really crystallise or unmix. VASP then calculated the cells in r²SCAN+rVV10 at one k-point, without spin. A learned potential proposes how the ions follow a strain or a field, and directions in which it slides are pinned. That can leave one cell's modulus a fifth too high. The moduli are Voigt's averages, an upper bound. Neighbours are counted within 0.4 Å of the sum of their covalent radii but not across four-membered rings, and their means are over the atoms other than hydrogen. The mean bond length averages each kind of bond's median, and leaves out bonds to hydrogen. The formation energy is from the elements' crystals and molecules, with no correction. The electrons' responses are plain r²SCAN's. The spectrum is of independent electrons on a finer mesh, with the empty bands raised by HSE06's shift. The index is at 633 nm, from ε∞ in a finite field, with that spectrum's dispersion.", "check_against_measurements": {"summary": "Against measurements on deposited films, at their measured densities, this method's mean error, and its root-mean-square error in a change, were: Young's modulus 15% high and 31% (9 cases, and 4 with no value); index 31% high and 76% (10 cases, and 7 with no value); dielectric constant κ 4% low and 23% (13 cases, and 1 with no value). Over amorphous materials of all sorts, they were 1% high and 2% for 50 bond lengths, and 1% high and 13% for 53 coordination numbers. The index did no better than predicting no change. No formation energy or thermal conductivity was compared.", "properties": {"Young's modulus": {"bar": "missed, with an error in a change of 31%, against a bar of 22% and 143% for predicting no change", "least_change_taken_as_resolved": "37%"}, "dielectric constant κ": {"bar": "missed, with an error in a change of 23%, against a bar of 15% and 40% for predicting no change", "least_change_taken_as_resolved": "27%"}, "mean bond length": {"bar": "missed, with an error in a change of 2.7% among films, against a bar of 2% and 22% for predicting no change", "least_change_taken_as_resolved": "4%"}, "mean coordination number": {"bar": "missed, with an error in a change of 13% (15% among films), against a bar of 10% and 69% for predicting no change", "least_change_taken_as_resolved": "17%"}}, "failed": {"refractive index": "an error in a change of 76%, against a bar of 3.5% and 18% for predicting no change"}}, "density_g_per_cm3": {"mean": 3.013, "standard_error": 0.0, "cells": 6}, "youngs_modulus_gpa": {"mean": 408.967, "standard_error": 7.75, "cells": 6}, "mean_coordination": {"mean": 3.743, "standard_error": 0.022, "cells": 6}, "mean_bond_length_angstrom": {"mean": 1.692, "standard_error": 0.005, "cells": 6}, "formation_energy_ev_per_atom": {"mean": 0.569, "standard_error": 0.009, "cells": 6}, "pressure_gpa": {"mean": 6.424, "standard_error": 0.941, "cells": 6}, "neighbours": {"C": {"C": {"number": 2.779, "median_distance_angstrom": 1.521}, "Si": {"number": 0.844, "median_distance_angstrom": 1.889}}, "Si": {"C": {"number": 3.375, "median_distance_angstrom": 1.889}, "Si": {"number": 0.85, "median_distance_angstrom": 2.356}}}, "notes_on_the_results": {"remarks": ["Cell 1 gave no response to a field. Its gap in r²SCAN is under 0.25 eV, which is too narrow for a finite field.", "Cell 2 gave no response to a field. Its gap in r²SCAN is under 0.25 eV, which is too narrow for a finite field.", "Cell 3 gave no response to a field. Its ε∞ was very uneven or far too large, as a level in the gap can make it, and is left out.", "Cell 4 gave no response to a field. Its gap in r²SCAN is under 0.25 eV, which is too narrow for a finite field.", "HSE06's highest filled and lowest empty levels at Γ, which may be a defect's, lie 0.40, 0.36, 0.54, 0.33 eV apart in the cells. It puts the six levels on each side of the gap 0.53 eV further apart, on average, than r²SCAN does."]}, "run_times": ["melt and quenches on learned NEPs in LAMMPS, and an anneal on PET-MAD-S 1.6, 6 runs (100 atoms): 4,231 to 4,321 s each on 4 vCPUs (AMD EPYC).", "r²SCAN+rVV10 relaxation in VASP, 6 runs (100 atoms): 210 to 855 s each on 16 vCPUs (AMD EPYC, Intel Xeon).", "r²SCAN response to a field in VASP, with no result, 3 runs: 36 to 49 s each on 16 vCPUs (AMD EPYC).", "r²SCAN+rVV10 elastic constants in VASP, 6 runs (100 atoms): 428 to 739 s each on 16 vCPUs (AMD EPYC, Intel Xeon).", "HSE06 levels in VASP, 4 runs (100 atoms): 68 to 100 s each on 16 vCPUs (AMD EPYC, Intel Xeon).", "r²SCAN optical spectrum in VASP, 4 runs (100 atoms): 202 to 297 s each on 16 vCPUs (AMD EPYC, Intel Xeon).", "r²SCAN response to a field in VASP (100 atoms): 1,445 s on 16 vCPUs (AMD EPYC).", "r²SCAN+rVV10 force constants in VASP (100 atoms): 399 s on 16 vCPUs (AMD EPYC)."]}